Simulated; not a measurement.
{"formula": "EuS", "space_group": "Fm-3m", "property": "the f ion's valence, multiplet and levels, and the gap that they leave", "method": {"name": "the Hubbard-I limit, starting from the crystal as relaxed in r²SCAN+rVV10", "program": "Elk 10.2.4; Quantum ESPRESSO 7.5 for the free ion's tabulated level and orbital", "run_in": "PBEsol", "as_run": ["Hubbard-I limit, from all-electron PBEsol without spin in Elk, with Eu's 4f electrons held in its core. The model omits their mixing with the bands, and their crystal field. The count is changed on every Eu at once, so a dilute one's levels may differ."], "by_quantity": ["band gap: PBEsol with Hubbard-I f levels", "effective moment of the f ion: the free ion's multiplets, at 300 K", "valence of the f ion: Hubbard-I limit"], "in_general": "All-electron PBEsol holds the f electrons in the core. Half an electron more or fewer gives the energy to gain or lose one. The free ion's multiplets are added, scaled to the lanthanides' measured spectra and ionisation energies (NIST). Mixing, crystal field and relaxation are left out. The loss energy is within 0.4 eV of EuO's and Ce₂O₃'s measured gaps, the gain energy 1 eV under Eu₂O₃'s (arXiv:1203.6771, cond-mat/0503667). Elk gives the crystal's levels, Quantum ESPRESSO the free ion's level and orbital, and TRIQS its multiplets. Our own scripts integrate the orbital's repulsion, add these up and choose the valence.", "caveats": ["The ground state's runs didn't search the filling of the open d or f shell, so a state of lower energy, perhaps with a gap, may have been missed.", "The f level, and any gap that it sets, moves by about 0.3 eV with the size of the sphere in which the f electrons are held."]}, "notes": ["Hubbard-I limit, from all-electron PBEsol without spin in Elk, with Eu's 4f electrons held in its core. The model omits their mixing with the bands, and their crystal field. The count is changed on every Eu at once, so a dilute one's levels may differ.", "The free ion's ground multiplet is ⁸S7/2, with g = 1.99 and a saturated moment of 7.0 μB, and the next lies 3.2 eV higher. Its effective moment at 300 K is 7.9 μB."], "caution": "Some of these results are doubtful; see the notes after them.", "structure": {"cell": {"a": 5.835}, "sites": [["Eu", "4a", 0, 0, 0], ["S", "4b", 0.5, 0.5, 0.5]], "relaxed_in": "r²SCAN+rVV10", "starting_structure": "a measured one from the Crystallography Open Database"}, "values": {"f_ion's_valence_in_the_Hubbard-I_limit": 2, "energy_to_lift_an_f_electron_into_the_empty_bands_in_the_Hubbard-I_limit_in_eV": 1.3, "energy_to_bring_an_electron_from_the_filled_bands_into_the_f_shell_in_the_Hubbard-I_limit_in_eV": null, "gap_in_the_Hubbard-I_limit_where_it_is_zero_or_a_4f_level_sets_it_in_eV": 1.3, "PBEsol_gap_of_the_bands_other_than_f_at_the_valence_in_the_Hubbard-I_limit_in_eV": 1.6, "free_f_ion's_effective_moment_at_300_K_in_μB": 7.9}, "notes_on_the_results": {"notes": ["Eu is divalent here, with seven 4f electrons. For each Eu, it would cost 1.3 eV to lift one into the empty bands. The cost of adding one to a divalent ion is too high to be calculated.", "With divalent Eu, the other bands have a gap of 1.6 eV, which PBEsol usually makes 1 to 2 eV too small. The smallest gap is probably that from 4f to the empty bands, here 1.3 eV."], "on_the_method": {"caveats": ["The smallest gap is probably that from 4f to the empty bands, here 1.3 eV."]}}, "run_times": {"this_calculation": ["Elk, PBEsol all-electron ground state with f electrons in the core, 2 runs (2 atoms): 11 s each on 4 vCPUs (AMD EPYC)."]}}